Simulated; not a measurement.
{"formula": "CsMgPuSe3", "space_group": "Cmcm", "property": "magnetic ground state among collinear orders", "method": {"name": "r²SCAN+rVV10", "program": "dft", "known_error": "On compounds of Ce, Yb and the actinides in our tests, it told rightly whether a magnet has a net moment or is an antiferromagnet in 29 of 41, and gave moments to 30 of 43 that have no magnetic order."}, "notes": ["The moments are spins alone, and a site's is that within a sphere whose radius is about 0.4 of its atom's shortest bond.", "The values with spin–orbit coupling rest on a further run, with no atom moved and the spins started along c. All the others leave it out. A small change in an actinide's spin doesn't show that the coupling matters little.", "A partly filled 5f shell has several states in r²SCAN, and a calculation can end in one that is up to 0.1 eV per atom above the lowest, with another gap and another ranking of the magnetic orders.", "The moments on plutonium are the spins alone, without the orbital moment, which opposes the spin and is usually as large or larger. The real moments on plutonium, and their order, may be quite different, or they may vanish. With five 5f electrons plutonium's real moment is about 1 μB at most, and with six it is zero, so a larger spin here doesn't mean a larger real moment.", "r²SCAN puts the filled 5f levels of plutonium too high and the empty ones too low, so the real gap may be much wider than r²SCAN's.", "With spin–orbit coupling a gap in r²SCAN+rVV10 is usually too narrow, so it needn't be nearer the real one than the gap without."], "caution": "Some of these results are doubtful; see the notes after them.", "values": {"magnetic_order": "antiferromagnetic", "kind_of_order_is_decided_in_this_method": true, "net_moment_μB_per_formula_unit": 0.0, "site_moments_μB": {"Pu": [4.83, -4.83]}, "with_spin_orbit": {"sizes_of_spin_moments_μB": {"Pu": 4.66}}, "without_it_on_the_same_k_points": {"sizes_of_spin_moments_μB": {"Pu": 4.83}}, "list_of_orders": [{"order": "the ground state's order (spins opposed in all of the Pu–Pu pairs at 4.36 Å, all at 5.66 Å and half at 8.11 Å)", "energy_meV_per_magnetic_atom": -3.2}, {"order": "spins opposed in all of the Pu–Pu pairs at 4.36 Å, half at 5.66 Å and half at 8.11 Å", "energy_meV_per_magnetic_atom": -3.0}, {"order": "spins opposed in all of the Pu–Pu pairs at 4.36 Å, none at 5.66 Å and half at 8.11 Å", "energy_meV_per_magnetic_atom": -2.5}, {"order": "spins opposed in none of the Pu–Pu pairs at 4.36 Å, all at 5.66 Å and all at 8.11 Å", "energy_meV_per_magnetic_atom": -0.2}, {"order": "parallel spins", "energy_meV_per_magnetic_atom": 0}]}, "structure": {"cell": {"a": 4.359, "b": 15.621, "c": 11.316}, "sites": [["Cs", "4c", 0, 0.2593, 0.25], ["Mg", "4c", 0, 0.5377, 0.25], ["Pu", "4a", 0, 0, 0], ["Se", "4c", 0, 0.9456, 0.25], ["Se", "8f", 0, 0.3806, 0.5566]], "relaxed_in": "r²SCAN+rVV10", "starting_structure": "a calculated one from the Alexandria database"}, "ground_state": {"method": "r²SCAN+rVV10", "program": "dft", "energy_above_hull_meV_per_atom": 13}, "notes_on_the_results": {"notes": ["By their coarse meshes of k-points, the list's energies can be several meV off.", "Spins are opposed in all of the Pu–Pu pairs at 4.36 Å and in all at 5.66 Å. The spins form alternating (112) layers, 3.4 Å apart. The pairs that Se bridges at over 140° are Pu–Se–Pu at 5.66 Å (147°), all opposed.", "This is the lowest state found from nine collinear starts. The list's distances and energies, per Pu, are from rougher runs with fewer k-points, on the structure relaxed from parallel spins. With the full k-points, and relaxed only where that promised a gain, this state lies 2.9 meV per Pu below parallel spins. Relaxing this order promised next to no gain, so its structure is the one to which the parallel start relaxed. The list leaves out further states, from −0.2 up.", "The ground state's band edges weren't searched for again with spin–orbit coupling, so its gap with that may be too wide."]}}